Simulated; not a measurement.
{"formula": "BaAlSbS4", "space_group": "P2_1/m", "property": "spin–orbit splittings at the band edges", "method": {"name": "r²SCAN with spin–orbit coupling", "program": "dft", "known_error": "In our tests on 11 semiconductors with no atom heavier than tellurium, r²SCAN's split-off energies were typically 5% under the measured ones (in Carrier and Wei, arXiv:cond-mat/0403409), while its gaps are usually too narrow, and its spin splittings have had only one test against measurement (Sakano et al., arXiv:1205.3005)."}, "notes": ["The bands, and so the gap, were made self-consistent with spin–orbit coupling, with no atom moved.", "The crystal has an inversion, which with time reversal keeps every level twofold, so no band's spins are split.", "Coordinates of k are in the reciprocal axes of the conventional cell.", "The remaining notes are on the crystal's structure and ground state.", "The gap in r²SCAN+rVV10 is typically 20 to 30% too narrow, by our tests."], "values": {"r²SCAN_gap_without_the_coupling_eV": 2.56, "r²SCAN_gap_with_the_coupling_eV": 2.52, "valence_top_at": "near k = (0.38, 0.27, 0.15)", "conduction_bottom_at": "near k = (0, 0.31, 0.5)", "valence_spin_splitting_meV": 0, "valence_spin_splitting_coefficient_α_eV_Å": 0, "conduction_spin_splitting_meV": 0, "conduction_spin_splitting_coefficient_α_eV_Å": 0}, "structure": {"cell": {"a": 6.981, "b": 6.728, "c": 8.405, "beta": 108.27}, "sites": [["Ba", "2e", 0.2354, 0.25, 0.4612], ["Al", "2e", 0.7588, 0.25, 0.8156], ["Sb", "2e", 0.2771, 0.25, 0.0089], ["S", "2e", 0.8927, 0.25, 0.6135], ["S", "2e", 0.9591, 0.25, 0.0852], ["S", "4f", 0.4613, 0.0057, 0.2238]], "relaxed_in": "r²SCAN+rVV10", "starting_structure": "a calculated one from the Alexandria database"}, "ground_state": {"method": "r²SCAN+rVV10", "program": "dft", "energy_above_hull_meV_per_atom": 84, "magnetic_order": "none"}, "notes_on_the_results": {"notes": ["Without the coupling, neither edge is a threefold level that lies clear of the other bands, so no split-off energy is given."]}, "run_times": {"this_property": ["r²SCAN single point, 2 runs (14 atoms): 9 s (24 k-points) and 15 s (96 k-points) on 4 vCPUs (AMD EPYC).", "r²SCAN single point with band energies (14 atoms, 24 k-points, bands at 85 k-points): 9 s on 16 vCPUs (AMD EPYC).", "r²SCAN single point with band energies, 2 runs (14 atoms, 24 k-points): 13 s (bands at 15 k-points) and 15 s (bands at 31 k-points) on 4 vCPUs (AMD EPYC).", "r²SCAN+SOC single point with band energies (14 atoms, 24 k-points, with a search for the band edges over many further k-points): 13 s on 16 vCPUs (AMD EPYC).", "Together these used 9.3 vCPU-minutes."]}}